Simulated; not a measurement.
{"formula": "NpAm6O12", "space_group": "R-3", "property": "refractive index and optical absorption", "method": {"name": "r²SCAN by independent particles, moved to HSE06's gap, without excitons, local fields, phonons or spin–orbit coupling", "program": "dft", "known_error": "In our test on PbTe, whose gap spin–orbit coupling nearly closes, this method falsely made it a solar cell of 28% efficiency."}, "notes": ["Spin–orbit coupling, which is left out, splits a partly filled f shell, and may change the gap and this spectrum markedly.", "The onsets share the error of HSE06's gap. We have no test on such magnets, and in our tests on four magnetic dioxides of actinides HSE06 missed the measured gap by 0.3 eV on average.", "The remaining notes are on the crystal's structure and ground state.", "Nearly all the compounds of Am from which the hull is built are copies of like elements' compounds, so a missing competing phase is likelier than usual.", "A partly filled 5f shell has several states in r²SCAN, and a calculation can end in one that is up to 0.1 eV per atom above the lowest, with another gap and another ranking of the magnetic orders. In our tests against measurement, r²SCAN bound trivalent americium too weakly, by about 0.8 eV for each Am atom, and tetravalent by 0.4. So it can make americium divalent where it really isn't.", "The ground state's moments on neptunium and americium are the spins alone, without the orbital moments that spin–orbit coupling brings. The real moments on neptunium and americium, and their order, may be quite different, or they may vanish.", "The ground state's two gaps alone don't show whether spin–orbit coupling has inverted the bands.", "r²SCAN can choose the wrong magnetic order, or give one to a crystal that really has none."], "caution": "Some of these results are doubtful; see the notes after them.", "structure": {"cell": {"a": 10.136, "c": 9.7}, "sites": [["Np", "3a", 0, 0, 0], ["Am", "18f", 0.0459, 0.256, 0.6505], ["O", "18f", 0.0316, 0.2247, 0.4], ["O", "18f", 0.0419, 0.1975, 0.8914]], "relaxed_in": "r²SCAN", "starting_structure": "a guess, made by putting other elements into another crystal's structure, with its cell estimated from like compounds, by learned potentials and a fit to DFT's volumes"}, "values": {"refractive_index_at_long_wavelengths": 2.96, "electronic_permittivity": 8.73, "refractive_index_at_589_nm": 2.77, "refractive_index_at_589_nm_by_polarisation": {"across c": 2.83, "along c": 2.66}, "birefringence_at_long_wavelengths": 0.031, "birefringence_at_589_nm": 0.172, "abbe_number": null, "onset_of_direct_absorption_at_1_per_μm_eV": 1.38, "onset_above_band_gap_eV": 0.05, "onset_of_direct_absorption_at_10_per_μm_eV": 1.42, "direct_absorption_at_589_nm_per_μm": 35, "efficiency_of_an_ideal_solar_cell_0.5_μm_thick_by_direct_absorption_percent": 31.9}, "ground_state": {"method": "r²SCAN", "program": "dft", "energy_above_hull_meV_per_atom": 0, "magnetic_order": "ferromagnetic"}, "notes_on_the_results": {"notes": ["Spin–orbit coupling takes much of r²SCAN's gap, so this spectrum, which lacks it, may be far from the real one.", "Every transition is moved up by 1.15 eV, which makes the least direct gap 1.38 eV, as in HSE06. The band gap in HSE06 is 1.33 eV, and without phonons nothing is absorbed between the two.", "The transition across r²SCAN's least direct gap, at Γ, is weak: its Kane energy 2|p|²/m is 0.15 eV, as a mean over polarisations (0.13 across c and 0.18 along c). That is summed over the 3 transitions within about 0.03 eV of the lowest. No transition at that point up to 3.0 eV higher has a mean Kane energy of 1 eV. But absorption is strong just above that gap, so the transition across the least direct gap doesn't describe the edge.", "Up to 8 eV, the mean ε₂, smoothed by 0.1 eV, has a peak of 10 at 2.0 eV.", "Light of 589 nm lies above the direct gap, so the index there is the real part of a complex one, which we haven't tested and which can change fast with the wavelength. The mean index doesn't rise from 656 nm to 486, where it is 3.28 and 2.06, so it has no Abbe number.", "Sunlight (AM1.5G) offers 35.3 mA/cm² above the band gap of 1.33 eV, of which a film 500 nm thick on a mirror, with no reflection at its front, absorbs 33.7. With only the radiative loss of a perfect absorber with that gap, a film's efficiency would be 31.9%. That is as uncertain as the absorption near the edge.", "The shift exceeds the gap that it corrects, so the strength of the absorption near the edge is uncertain. Where that absorption is strong, the index is uncertain too, even at long wavelengths. In a magnet one shift for all transitions is crude, and those within an ion's own shell, which colour many such crystals, are missing. With Np and Am, spin–orbit coupling could lower the edge by anything from almost nothing to about 1.2 eV, and no value from this spectrum is corrected for that. If p, d or f levels of Np and Am form a band edge, spin–orbit coupling mixes them, which can brighten a weak or forbidden transition, though not one that parity forbids. r²SCAN misplaces the f levels of Np and Am, so the transitions from or to them are unreliable.", "The remaining notes are on the crystal's structure and ground state.", "r²SCAN puts the filled 5f levels of neptunium and americium too high and the empty ones too low, so the real gap may be much wider than r²SCAN's, as it was by 1.5 to 2 eV in our tests of three dioxides."]}, "run_times": {"this_property": ["HSE06 single point with band energies, 2 runs (19 atoms, 3×3×3 k-mesh, bands at 6 k-points, spin-polarised): 6.0 to 6.7 min each on 16 vCPUs (Intel Xeon).", "PBEsol+U single point, 2 runs (19 atoms, 3×3×3 k-mesh, spin-polarised): 47 to 54 s each on 4 vCPUs (Intel Xeon).", "PBEsol+U search for the lowest filling of the orbitals (19 atoms, 3×3×3 k-mesh, spin-polarised, light settings): 13 min on 4 vCPUs (Intel Xeon).", "r²SCAN single point with independent-particle optics, 2 runs (19 atoms, 192 k-points, spin-polarised): 2.4 min (1 k-point for the optics, 107 empty bands) and 52 min (145 empty bands, k·p interpolation between the k-points) on 16 vCPUs (Intel Xeon).", "Together these used 19 vCPU-hours."]}}